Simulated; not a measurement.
{"formula": "LuNiC2", "space_group": "Amm2", "property": "relaxed structure and ground state", "method": {"name": "r²SCAN", "program": "VASP 6.6.1", "in_general": "The crystal is relaxed with density functional theory in VASP, a plane-wave PAW code, using r²SCAN, a meta-GGA functional, with spin. DFT starts from a learned potential's guess (PET-MAD or PET-OMat) where that lies near the starting structure, and from the starting structure too where the guess goes far. A few collinear magnetic orders are tried wherever a moment survives, and the relaxation keeps the starting symmetry unless such an order lowers it. All this is at 0 K, for perfectly ordered crystals, without zero-point energy, spin–orbit coupling, a Hubbard U or long-range dispersion forces. VASP gives the energies, forces and stresses, and our own optimiser moves the atoms and the cell, with the stress corrected for the finite cutoff."}, "values": {"volume_Å3_per_atom": 11.47, "density_g_per_cm3": 9.33, "formation_energy_eV_per_atom": -0.404, "cohesive_energy_eV_per_atom": 6.45, "band_gap_eV": 0.0, "magnetic_order": "none"}, "structure": {"cell": {"a": 3.471, "b": 4.458, "c": 5.929}, "sites": [["Lu", "2a", 0, 0, 0], ["Ni", "2b", 0.5, 0, 0.3905], ["C", "4e", 0.5, 0.1539, 0.6999]], "relaxed_in": "r²SCAN", "starting_structure": "a calculated one from the Materials Project", "before_relaxation": {"space_group": "Amm2", "cell": {"a": 3.448, "b": 4.457, "c": 5.914}, "sites": [["Lu", "2a", 0, 0, 0], ["Ni", "2b", 0.5, 0, 0.3907], ["C", "4e", 0.5, 0.1541, 0.7007]]}}, "notes_on_the_results": {"notes": ["Relaxed LuNiC₂: space group Amm2, 4 atoms in the primitive cell, 11.47 Å³ per atom, 9.33 g/cm³", "Neighbours: Lu has 8 C (4 at 2.58 and 4 at 2.61 Å) and 6 Ni (2 at 2.89 and 4 at 2.90 Å). Ni has 4 C (2 at 1.91 and 2 at 1.96 Å) and 6 Lu (2 at 2.89 and 4 at 2.90 Å). C has 1 C at 1.37 Å, 2 Ni at 1.91 and 1.96 Å and 4 Lu (2 at 2.58 and 2 at 2.61 Å). The shortest Lu–Lu distance is 3.47 Å and Ni–Ni 3.47 Å.", "Formation energy: −0.404 eV per atom, from hcp Lu (space group P6_3/mmc, ferromagnetic in r²SCAN, unlike the real metal; the moments lower it by about 25 meV per atom), ferromagnetic fcc Ni (space group Fm-3m) and graphite (space group P6_3/mmc).", "Magnetism: no moments. No lower state came from starting with parallel spins.", "Band gap (r²SCAN): none, so it is a metal. The density of states at the Fermi level, averaged over about 0.1 eV, is 0.23 per eV per atom."]}, "run_times": {"this_calculation": ["VASP, r²SCAN single point, 4 runs (4 atoms, light settings): from 57 s (96 k-points, spin-polarised) to 2.0 min (490 k-points, spin-polarised) on 4 vCPUs (AMD EPYC), summing to 6.0 min.", "The learned potential PET-OMat, finite-difference Hessian to precondition DFT's relaxation, 2 runs (4 atoms): 9 to 11 s each on 4 vCPUs (AMD EPYC).", "VASP, r²SCAN relaxation (4 atoms, 448 k-points, 2 steps): 2.9 min on 4 vCPUs (AMD EPYC).", "VASP, r²SCAN relaxation (4 atoms, 2,352 k-points, 2 steps): 3.9 min on 16 vCPUs (Intel Xeon).", "VASP, r²SCAN single point with band energies (4 atoms, 972 k-points, bands at 386 k-points): 2.3 min on 16 vCPUs (Intel Xeon).", "Together these used 2.3 vCPU-hours."]}}